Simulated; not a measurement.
{"material": "amorphous SiO₂/largely crystalline HfO₂ with an oxide layer of 50% B and 50% Ca", "family": "dipole layers between amorphous silica and largely crystalline hafnia", "design": {"dopant": "Ca", "codopant": "B", "share": 50}, "added_cations_1e14_per_cm2": {"B": 3.63, "Ca": 3.63}, "method": "Learned potentials made this structure. NEP89 quenched the two films, and PET-MAD relaxed them, and then, with every mass set to 25 u, melted the middle of the stack at 5000 K, held it at 3200 K for 4.5 ps, cooled it to 1400 K in 9 ps and then to 100 K, and relaxed it. r²SCAN at 500 eV (PAW, Γ point, dipole correction) then relaxed it for up to 12 steps, towards 0.12 eV/Å. Atoms tagged 0 stayed where the potentials put them, and those tagged 2 moved as one body. The undoped stacks' and crystalline oxides' values were calculated beforehand in the DFT code, with the same PAW files. A threshold shift is the vacuum step of a blank, which is the same stack with a layer of HfO₂, less this stack's.", "check_against_measurements": "This method missed its check: for six elements, differences between mean shifts were 0.32 V off, where 0.25 was allowed and predicting no change gives 0.44. That supports a large change's direction, and not its size. The other quantities are unchecked. No measured shift was compared for B. No measured shift was compared for Ca.", "limits": "There is no silicon channel, gate metal or fixed charge, and the layer was put at the interface by hand. The potentials have no explicit long-range electrostatics. PET-MAD's energies favour large dipoles more than r²SCAN's do, so it probably exaggerates differences between layers. The slab's free faces can set its gap. The melt's height is fixed by an assumed volume for each oxide, which the added thickness mostly repeats.", "note": "This is one small glass. Its step scatters from glass to glass by 0.6 to 1.2 V, depending on the layer, so only the mean of many is a prediction. A state's shares are as the DFT code divides it among the atoms, and another division would give other shares.", "zero_of_the_shifts": "The blank only adds HfO₂ to HfO₂, which should shift nothing, yet its vacuum step lies 0.26 ± 0.05 V from that of the stack with no layer, for an unknown cause. So the zero of these shifts is unsure by about that much, and those from the blank were mostly more negative than the measured ones.", "threshold_shift_of_all_cells_V": {"mean": -0.657, "standard_error": 0.076, "cells": 128, "mean_from_the_stack_with_no_layer": -0.392}, "r2SCAN": {"vacuum_step_hafnia_less_silica_eV": -1.716, "slab_gap_eV": 3.333, "highest_filled_state_shares": {"O": 0.95, "Si": 0.04, "Hf": 0.0, "Ca": 0.0, "B": 0.0}, "lowest_empty_state_shares": {"O": 0.39, "Si": 0.0, "Hf": 0.6, "Ca": 0.0, "B": 0.0}, "threshold_shift_V": 0.346, "largest_force_left_eV_per_angstrom": 0.11, "dopants": {"B": {"effective_coordination_number": 2.96, "oxygen_bond_angstrom": 1.382, "share_of_its_oxygens_on_Si": 0.09, "share_of_its_oxygens_on_Hf": 0.82}, "Ca": {"effective_coordination_number": 4.93, "oxygen_bond_angstrom": 2.328, "share_of_its_oxygens_on_Si": 0.43, "share_of_its_oxygens_on_Hf": 0.52}}, "Si_O_Si_bridges": 46, "oxygens_on_one_Si": 4, "O_O_bonds": 0}, "structure_from_the_learned_potentials": {"cell_angstrom": [10.5, 10.5, 29.0], "elements": "O O Si O O O O Si Si O O Si O O O Si O O Si Si Si O O Si O O O Si O O Si Si O O O O O Si Si O O O Si Si O O Si O O Si O O O O O O O O O Si O Si Si O O O O Si Si O O Si Hf O O O Hf Hf O O O Hf O Hf O Hf Hf O O Hf Hf O O O O Hf O O O O Hf Hf O Hf Hf O O O O O O O O O Hf Hf Hf Hf O O O O O Hf O O Hf O O O O Hf O O O Hf Hf O O O Hf O O O O Ca Ca B O O O O B B O Ca O O O O B Ca", "tags": "100010111010110001101101111100110011101101010001000101011110010100001000112212121111212222222122211212122112112211121222122111111112122211221221111111111111111111", "positions_angstrom": [[9.691, 2.292, 11.144], [0.514, 7.755, 8.229], [7.578, 5.099, 6.268], [5.448, 2.96, 7.622], [10.385, 10.16, 11.106], [6.96, 9.418, 6.051], [9.438, 9.741, 13.606], [9.263, 3.146, 12.493], [2.568, 0.595, 9.652], [1.35, 4.02, 5.683], [2.205, 0.598, 14.005], [0.034, 3.964, 6.668], [1.206, 1.462, 9.654], [5.881, 7.947, 12.338], [3.249, 5.728, 5.914], [6.077, 6.374, 8.522], [7.47, 6.648, 5.694], [9.94, 6.171, 10.03], [10.238, 1.052, 10.265], [3.808, 7.034, 6.678], [4.605, 3.882, 11.536], [5.471, 5.135, 12.162], [5.039, 7.69, 5.849], [6.517, 1.722, 12.19], [1.134, 5.994, 12.125], [6.786, 1.471, 10.637], [5.156, 9.9, 10.504], [5.307, 6.62, 11.525], [6.71, 7.757, 7.955], [0.316, 5.029, 7.859], [6.72, 10.452, 9.959], [5.29, 9.499, 12.05], [4.504, 6.445, 8.052], [2.979, 3.756, 7.755], [6.183, 0.176, 12.87], [2.716, 0.358, 11.277], [9.197, 4.798, 12.116], [4.164, 3.02, 8.579], [10.034, 6.102, 11.643], [10.258, 2.992, 13.694], [4.05, 3.232, 5.431], [1.988, 5.95, 9.653], [5.555, 2.891, 6.016], [2.485, 10.166, 12.703], [9.461, 0.794, 8.862], [3.743, 1.508, 8.987], [9.966, 0.881, 7.332], [7.691, 9.466, 10.674], [0.534, 10.145, 7.02], [2.902, 4.169, 6.164], [2.411, 9.718, 8.759], [6.065, 6.482, 10.12], [6.595, 4.036, 5.504], [3.023, 4.296, 11.704], [0.008, 2.388, 7.056], [5.854, 0.337, 17.844], [9.634, 7.586, 12.205], [3.654, 6.824, 11.514], [1.376, 8.945, 12.742], [0.559, 6.25, 8.87], [9.084, 4.483, 6.102], [10.22, 9.146, 12.378], [1.488, 8.949, 7.673], [4.704, 3.795, 9.913], [8.576, 0.774, 6.522], [6.12, 1.372, 5.84], [6.996, 5.216, 7.803], [7.029, 0.372, 6.777], [2.445, 5.737, 11.19], [2.605, 8.134, 6.788], [6.599, 0.377, 8.401], [6.583, 7.89, 6.33], [1.701, 1.675, 18.299], [5.606, 8.843, 19.368], [6.543, 5.536, 23.561], [1.624, 0.288, 21.755], [4.464, 3.83, 19.403], [2.735, 9.034, 22.037], [3.379, 4.393, 17.675], [9.401, 3.786, 21.556], [0.616, 10.364, 18.436], [1.628, 5.574, 18.127], [5.786, 4.241, 15.196], [9.851, 3.728, 19.509], [4.101, 2.038, 23.525], [2.024, 8.978, 17.888], [0.148, 0.284, 23.142], [4.154, 0.288, 21.561], [9.349, 2.037, 23.516], [2.738, 2.037, 22.046], [7.985, 5.535, 22.033], [9.348, 5.54, 23.512], [6.544, 9.03, 23.562], [5.537, 2.033, 19.663], [1.292, 2.036, 23.569], [5.4, 0.282, 23.146], [4.151, 3.784, 21.562], [8.501, 9.072, 19.88], [2.99, 8.929, 19.824], [6.87, 3.783, 21.754], [4.323, 7.173, 19.411], [5.398, 7.282, 23.139], [0.292, 5.508, 19.622], [5.399, 3.784, 23.147], [7.987, 2.034, 22.039], [8.216, 7.427, 17.946], [0.582, 7.566, 18.241], [1.621, 3.786, 21.756], [8.366, 5.485, 19.946], [4.766, 7.172, 15.156], [9.398, 7.284, 21.55], [6.871, 0.284, 21.752], [1.021, 3.572, 18.123], [2.707, 5.365, 15.176], [6.944, 2.033, 18.013], [0.146, 3.785, 23.145], [7.127, 9.148, 18.025], [2.735, 5.537, 22.039], [1.291, 5.538, 23.563], [9.403, 0.289, 21.554], [2.029, 9.508, 15.84], [4.149, 7.283, 21.555], [6.544, 2.032, 23.565], [4.529, 0.27, 19.423], [8.248, 2.092, 19.79], [0.284, 1.932, 19.798], [9.474, 0.399, 19.482], [3.027, 2.088, 19.8], [10.343, 5.104, 16.48], [2.884, 5.587, 19.868], [3.905, 9.372, 12.941], [0.146, 7.285, 23.137], [8.34, 0.281, 17.84], [1.618, 7.286, 21.745], [4.101, 9.033, 23.512], [7.985, 9.034, 22.031], [4.404, 5.264, 16.13], [7.141, 2.422, 16.028], [6.869, 7.284, 21.744], [1.293, 9.032, 23.562], [9.486, 7.158, 19.444], [9.35, 9.036, 23.507], [4.099, 5.538, 23.517], [3.039, 7.174, 17.718], [5.455, 5.579, 19.725], [1.17, 3.582, 15.148], [7.107, 5.483, 18.15], [6.981, 3.699, 15.623], [1.657, 1.424, 16.161], [6.482, 8.639, 16.085], [8.052, 4.644, 15.761], [5.819, 3.734, 17.875], [5.584, 7.609, 16.148], [1.948, 0.328, 15.369], [8.786, 3.75, 17.775], [2.676, 7.478, 14.259], [5.1, 2.553, 12.304], [3.178, 0.231, 17.978], [5.507, 6.816, 17.307], [7.724, 2.577, 12.843], [9.152, 4.492, 16.609], [7.512, 9.042, 13.984]]}, "structure_after_r2SCAN": {"cell_angstrom": [10.5, 10.5, 29.0], "elements": "O O Si O O O O Si Si O O Si O O O Si O O Si Si Si O O Si O O O Si O O Si Si O O O O O Si Si O O O Si Si O O Si O O Si O O O O O O O O O Si O Si Si O O O O Si Si O O Si Hf O O O Hf Hf O O O Hf O Hf O Hf Hf O O Hf Hf O O O O Hf O O O O Hf Hf O Hf Hf O O O O O O O O O Hf Hf Hf Hf O O O O O Hf O O Hf O O O O Hf O O O Hf Hf O O O Hf O O O O Ca Ca B O O O O B B O Ca O O O O B Ca", "tags": "100010111010110001101101111100110011101101010001000101011110010100001000112212121111212222222122211212122112112211121222122111111112122211221221111111111111111111", "positions_angstrom": [[9.639, 2.354, 11.056], [0.514, 7.755, 8.229], [7.578, 5.099, 6.268], [5.448, 2.96, 7.622], [10.428, 10.212, 11.055], [6.96, 9.418, 6.051], [9.623, 9.799, 13.579], [9.195, 3.195, 12.406], [2.551, 0.617, 9.598], [1.35, 4.02, 5.683], [2.169, 0.614, 13.78], [0.034, 3.964, 6.668], [1.209, 1.516, 9.625], [5.876, 7.95, 12.248], [3.249, 5.728, 5.914], [6.077, 6.374, 8.522], [7.47, 6.648, 5.694], [9.927, 6.202, 10.014], [10.243, 1.109, 10.238], [3.808, 7.034, 6.678], [4.548, 3.888, 11.527], [5.418, 5.135, 12.145], [5.039, 7.69, 5.849], [6.438, 1.753, 12.166], [1.094, 6.027, 12.106], [6.676, 1.524, 10.601], [5.16, 9.874, 10.439], [5.272, 6.614, 11.5], [6.71, 7.757, 7.955], [0.316, 5.029, 7.859], [6.693, 10.496, 9.97], [5.299, 9.507, 11.994], [4.504, 6.445, 8.052], [2.979, 3.756, 7.755], [6.136, 0.209, 12.826], [2.768, 0.374, 11.187], [9.138, 4.856, 12.082], [4.164, 3.02, 8.579], [9.995, 6.146, 11.625], [10.197, 2.979, 13.585], [4.05, 3.232, 5.431], [1.981, 5.951, 9.639], [5.555, 2.891, 6.016], [2.52, 10.126, 12.556], [9.461, 0.794, 8.862], [3.743, 1.508, 8.987], [9.966, 0.881, 7.332], [7.664, 9.587, 10.814], [0.534, 10.145, 7.02], [2.902, 4.169, 6.164], [2.411, 9.718, 8.759], [6.059, 6.456, 10.115], [6.595, 4.036, 5.504], [2.963, 4.294, 11.696], [0.008, 2.388, 7.056], [6.039, 0.2, 17.39], [9.601, 7.653, 12.164], [3.618, 6.82, 11.501], [1.448, 8.88, 12.548], [0.559, 6.25, 8.87], [9.084, 4.483, 6.102], [10.313, 9.186, 12.314], [1.488, 8.949, 7.673], [4.668, 3.812, 9.911], [8.576, 0.774, 6.522], [6.12, 1.372, 5.84], [6.996, 5.216, 7.803], [7.029, 0.372, 6.777], [2.403, 5.738, 11.179], [2.605, 8.134, 6.788], [6.599, 0.377, 8.401], [6.583, 7.89, 6.33], [1.86, 1.544, 17.986], [5.798, 8.713, 18.917], [6.741, 5.399, 23.125], [1.822, 0.151, 21.319], [4.668, 3.698, 18.981], [2.933, 8.898, 21.601], [3.565, 4.251, 17.283], [9.598, 3.65, 21.12], [0.811, 10.192, 18.151], [1.801, 5.438, 17.714], [5.924, 4.17, 14.811], [10.01, 3.607, 19.068], [4.298, 1.901, 23.089], [2.193, 8.844, 17.526], [0.346, 0.148, 22.706], [4.352, 0.152, 21.125], [9.547, 1.901, 23.08], [2.936, 1.901, 21.61], [8.182, 5.398, 21.597], [9.545, 5.404, 23.076], [6.742, 8.894, 23.126], [5.73, 1.887, 19.216], [1.489, 1.899, 23.133], [5.597, 0.146, 22.71], [4.349, 3.648, 21.126], [8.661, 8.936, 19.442], [3.191, 8.786, 19.406], [7.068, 3.647, 21.318], [4.525, 7.039, 18.978], [5.596, 7.146, 22.703], [0.466, 5.38, 19.203], [5.596, 3.647, 22.711], [8.184, 1.898, 21.603], [8.412, 7.302, 17.494], [0.768, 7.415, 17.824], [1.819, 3.649, 21.32], [8.546, 5.344, 19.488], [4.842, 7.085, 14.775], [9.596, 7.148, 21.114], [7.069, 0.148, 21.316], [1.196, 3.446, 17.739], [2.794, 5.262, 14.876], [7.13, 1.903, 17.553], [0.344, 3.649, 22.709], [7.309, 9.018, 17.548], [2.932, 5.401, 21.603], [1.488, 5.402, 23.127], [9.6, 0.153, 21.118], [2.074, 9.417, 15.507], [4.347, 7.146, 21.119], [6.741, 1.895, 23.129], [4.738, 0.13, 18.983], [8.413, 1.96, 19.359], [0.425, 1.809, 19.411], [9.621, 0.264, 19.055], [3.228, 1.973, 19.414], [10.485, 4.972, 16.088], [3.075, 5.465, 19.441], [3.915, 9.345, 12.861], [0.344, 7.148, 22.701], [8.531, 0.139, 17.382], [1.815, 7.149, 21.309], [4.299, 8.897, 23.076], [8.182, 8.898, 21.595], [4.534, 5.173, 15.748], [7.249, 2.302, 15.577], [7.066, 7.148, 21.308], [1.49, 8.896, 23.126], [9.657, 7.024, 19.004], [9.548, 8.9, 23.071], [4.297, 5.402, 23.081], [3.226, 7.048, 17.281], [5.656, 5.454, 19.284], [1.341, 3.419, 14.814], [7.295, 5.362, 17.678], [7.113, 3.591, 15.194], [1.649, 1.308, 15.922], [6.647, 8.512, 15.609], [8.201, 4.514, 15.335], [6.014, 3.606, 17.464], [5.733, 7.504, 15.709], [1.941, 0.246, 15.112], [8.944, 3.56, 17.321], [2.706, 7.404, 14.043], [5.008, 2.558, 12.308], [3.348, 0.113, 17.579], [5.699, 6.718, 16.879], [7.655, 2.649, 12.742], [9.306, 4.333, 16.17], [7.705, 8.95, 13.499]]}, "run_times": ["melt and quench of 2 cells with the learned potential PET-MAD, 64 runs (162 atoms): 2,116 to 6,489 s each on 4 vCPUs (AMD EPYC, Intel Xeon).", "r²SCAN relaxation, 128 runs (162 atoms): 113 to 1,052 s each on 16 vCPUs (AMD EPYC, Intel Xeon).", "HSE06 single point, 4 runs (162 atoms): 430 to 796 s each on 16 vCPUs (AMD EPYC, Intel Xeon)."]}